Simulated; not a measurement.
{"material": "amorphous Y₆₇Hf₂₆Zr₇ oxynitride with 44% N", "family": "amorphous high-κ oxides", "design": {"base": "Y", "second": "Hf", "second_percent": 26, "third": "Zr", "third_percent": 7, "fourth": null, "fourth_percent": 0, "nitrogen": 44}, "nominal_atomic_percent": {"Hf": 10.99, "N": 25.39, "O": 32.32, "Y": 28.33, "Zr": 2.96}, "method": "One cell of this glass, which learned potentials quenched from the melt and DFT then relaxed. One cell's values scatter about the glass's. Springs kept the hot anions from pairing. So fast a quench leaves more disorder than a real glass has, and the composition may really crystallise or unmix. VASP then calculated the cells in r²SCAN+rVV10 at one k-point, without spin. A cell counts as relaxed if no force is over 0.15 eV/Å. A learned potential proposes how the ions follow a strain or a field, and directions in which it slides are pinned. That can leave one cell's modulus a fifth too high. The moduli are Voigt's averages, an upper bound. Neighbours are counted within 1.32 times the cation's usual distance to its three nearest anions, and their means are over the cations. The mean bond length averages each kind of bond's median. The formation energy is from the elements' crystals and molecules, whose runs had their own cutoff and k-meshes, with no correction. The electrons' responses are plain r²SCAN's. The spectrum is of independent electrons on a finer mesh, with the empty bands raised by HSE06's shift. Tauc's line is fitted where α is 30,000 to 200,000 per cm, and no gap is given where it ends well below the cells' lowest transitions. The index is at 633 nm, from ε∞ in a finite field, with that spectrum's dispersion.", "check_against_measurements": {"summary": "Against measurements on dense films and bulk glasses of oxides and oxynitrides, this method's mean error, and its root-mean-square error in a change, were: density 1% low and 5% (45 cases); Young's modulus 18% low and 21% (29 cases); index 1% high and 3% (34 cases); dielectric constant κ 3% low and 37% (76 cases); Tauc gap 13% low and 23% (31 cases, and 1 with no value). Over amorphous materials of all sorts, they were 1% high and 2% for 50 bond lengths, and 1% high and 13% for 53 coordination numbers. No formation energy or thermal conductivity was compared.", "properties": {"density": {"bar": "met", "least_change_taken_as_resolved": "12%"}, "Young's modulus": {"bar": "missed, with an error in a change of 21% (23% among films), against a bar of 11% and 64% for predicting no change", "least_change_taken_as_resolved": "26%"}, "refractive index": {"bar": "missed, with an error in a change of 4.1% among films, against a bar of 3.5% and 19% for predicting no change", "least_change_taken_as_resolved": "7%"}, "dielectric constant κ": {"bar": "missed, with an error in a change of 37% (45% among films), against a bar of 15% and 90% for predicting no change", "least_change_taken_as_resolved": "57%"}, "Tauc gap": {"bar": "missed, with an error in a change of 23%, against a bar of 9% and 39% for predicting no change", "least_change_taken_as_resolved": "26%"}, "mean bond length": {"bar": "missed, with an error in a change of 2.7% among films, against a bar of 2% and 22% for predicting no change", "least_change_taken_as_resolved": "4%"}, "mean coordination number": {"bar": "missed, with an error in a change of 13% (15% among films), against a bar of 10% and 69% for predicting no change", "least_change_taken_as_resolved": "17%"}}}, "atoms_in_the_cell": {"Hf": 11, "N": 26, "O": 34, "Y": 30, "Zr": 3}, "density_g_per_cm3": 6.256, "youngs_modulus_gpa": 112.754, "mean_coordination": 5.727, "mean_bond_length_angstrom": 2.266, "formation_energy_ev_per_atom": -2.824, "bulk_modulus_gpa": 116.196, "shear_modulus_gpa": 42.127, "failures": [], "structure_from_the_learned_potential": {"cubic_cell_side_angstrom": 11.557, "positions_angstrom": {"Hf": [[10.907, 4.307, 6.748], [2.639, 0.299, 6.672], [1.955, 4.526, 10.078], [8.479, 8.287, 2.59], [2.41, 7.557, 10.11], [8.922, 0.072, 2.905], [5.352, 6.348, 7.56], [7.522, 8.514, 8.924], [7.038, 0.404, 5.412], [2.365, 6.171, 1.225], [5.017, 2.254, 8.131]], "N": [[0.985, 0.652, 7.742], [10.509, 11.266, 4.183], [5.216, 4.286, 7.463], [3.424, 3.161, 9.273], [6.812, 10.33, 9.608], [6.509, 3.98, 3.54], [3.703, 2.49, 2.726], [3.43, 5.991, 9.332], [9.192, 7.786, 4.506], [6.84, 6.2, 6.053], [0.659, 2.699, 2.288], [6.761, 2.484, 9.224], [9.216, 4.476, 11.267], [3.916, 6.171, 2.496], [3.107, 7.977, 0.454], [1.286, 8.185, 4.339], [0.905, 6.23, 11.006], [3.053, 4.419, 0.369], [4.743, 10.681, 1.56], [9.479, 5.127, 8.168], [11.518, 2.824, 5.417], [3.916, 0.517, 8.294], [9.221, 8.001, 10.057], [0.71, 4.41, 8.33], [5.661, 2.696, 0.488], [9.84, 7.251, 1.557]], "O": [[9.393, 1.425, 10.518], [2.759, 9.692, 9.831], [11.271, 10.745, 10.535], [5.95, 5.755, 0.393], [8.298, 8.669, 7.107], [3.335, 2.227, 6.225], [9.055, 10.074, 1.465], [9.022, 4.443, 5.549], [9.622, 4.874, 3.017], [9.589, 2.4, 7.687], [3.007, 4.476, 4.929], [6.913, 7.104, 3.195], [9.677, 1.596, 1.775], [8.578, 11.512, 6.735], [6.379, 1.992, 6.44], [0.943, 5.763, 2.541], [7.711, 10.235, 4.069], [0.844, 7.932, 8.76], [6.643, 6.571, 9.277], [2.193, 0.823, 0.139], [5.613, 0.934, 3.965], [11.338, 9.631, 6.792], [2.713, 9.826, 7.021], [2.405, 0.056, 4.556], [4.657, 8.487, 4.023], [3.464, 6.685, 6.611], [8.38, 1.481, 4.278], [11.322, 6.212, 6.067], [7.086, 8.344, 0.886], [0.675, 2.813, 10.775], [5.711, 8.385, 7.559], [0.71, 10.286, 1.476], [7.27, 0.636, 1.487], [5.601, 10.559, 5.856]], "Y": [[10.302, 3.303, 9.622], [4.353, 10.63, 3.988], [7.658, 3.86, 7.356], [9.561, 9.732, 5.6], [6.864, 10.386, 0.314], [5.109, 7.811, 1.794], [7.941, 6.42, 11.338], [2.208, 1.4, 9.552], [10.549, 9.005, 0.224], [10.816, 5.096, 1.145], [8.081, 0.705, 8.862], [5.119, 4.492, 10.29], [0.837, 10.282, 3.638], [6.485, 8.427, 5.333], [2.752, 10.224, 0.48], [10.73, 0.999, 6.397], [5.051, 4.403, 1.886], [4.555, 10.014, 8.413], [9.024, 6.683, 6.574], [10.842, 6.497, 9.365], [2.889, 4.47, 7.172], [1.385, 8.068, 6.54], [0.67, 10.176, 8.722], [7.925, 2.542, 0.27], [10.128, 2.877, 3.641], [1.915, 2.636, 4.283], [11.122, 6.786, 3.856], [11.292, 0.907, 0.422], [5.018, 3.039, 4.861], [3.147, 6.696, 4.379]], "Zr": [[2.324, 2.638, 1.178], [7.73, 5.378, 4.096], [5.282, 1.249, 1.861]]}}, "structure_relaxed_by_dft": {"cubic_cell_side_angstrom": 11.555, "positions_angstrom": {"Hf": [[10.864, 4.303, 6.748], [2.603, 0.327, 6.655], [1.946, 4.49, 10.058], [8.48, 8.298, 2.576], [2.487, 7.556, 10.081], [8.916, 0.068, 2.92], [5.136, 6.346, 7.762], [7.512, 8.517, 8.915], [7.035, 0.39, 5.424], [2.413, 6.155, 1.204], [4.971, 2.301, 8.074]], "N": [[0.95, 0.654, 7.721], [10.515, 11.237, 4.206], [5.135, 4.31, 7.3], [3.376, 3.171, 9.209], [6.781, 10.34, 9.58], [6.554, 3.955, 3.567], [3.717, 2.476, 2.749], [3.567, 6.012, 9.284], [9.199, 7.784, 4.486], [6.91, 6.147, 6.04], [0.673, 2.649, 2.261], [6.68, 2.597, 9.214], [9.244, 4.471, 11.294], [3.959, 6.174, 2.477], [3.152, 7.972, 0.435], [1.303, 8.19, 4.311], [0.977, 6.235, 10.971], [3.097, 4.399, 0.343], [4.741, 10.643, 1.602], [9.457, 5.14, 8.177], [11.521, 2.825, 5.422], [3.89, 0.548, 8.266], [9.253, 8.031, 9.989], [0.678, 4.462, 8.35], [5.661, 2.628, 0.508], [9.858, 7.29, 1.519]], "O": [[9.32, 1.445, 10.528], [2.794, 9.684, 9.808], [11.364, 10.796, 10.528], [6.082, 5.59, 0.391], [8.211, 8.673, 7.065], [3.322, 2.225, 6.184], [9.063, 10.083, 1.463], [9.054, 4.424, 5.542], [9.68, 4.922, 3.044], [9.545, 2.41, 7.699], [2.983, 4.466, 4.884], [6.92, 7.107, 3.183], [9.672, 1.61, 1.8], [8.568, 11.498, 6.759], [6.388, 1.971, 6.463], [0.977, 5.791, 2.516], [7.705, 10.242, 4.065], [0.918, 7.921, 8.749], [6.654, 6.615, 9.294], [2.238, 0.823, 0.15], [5.604, 0.908, 4.004], [11.266, 9.523, 6.836], [2.674, 9.854, 6.991], [2.384, 0.062, 4.549], [4.65, 8.464, 4.049], [3.358, 6.68, 6.6], [8.416, 1.461, 4.327], [11.329, 6.2, 6.066], [7.081, 8.342, 0.861], [0.702, 2.827, 10.749], [5.641, 8.32, 7.551], [0.698, 10.317, 1.465], [7.276, 0.613, 1.558], [5.593, 10.546, 5.928]], "Y": [[10.263, 3.321, 9.626], [4.341, 10.594, 4.065], [7.582, 3.964, 7.319], [9.54, 9.73, 5.608], [6.88, 10.396, 0.307], [5.107, 7.88, 1.836], [7.954, 6.415, 11.286], [2.187, 1.367, 9.558], [10.544, 9.049, 0.178], [10.811, 5.165, 1.156], [8.021, 0.817, 8.836], [5.15, 4.284, 10.408], [0.839, 10.282, 3.623], [6.467, 8.344, 5.384], [2.748, 10.212, 0.465], [10.668, 1.014, 6.382], [5.097, 4.395, 1.937], [4.59, 10.058, 8.342], [9.037, 6.712, 6.594], [10.905, 6.498, 9.322], [2.803, 4.433, 7.096], [1.392, 8.056, 6.519], [0.681, 10.151, 8.688], [7.949, 2.552, 0.362], [10.098, 2.907, 3.659], [1.904, 2.606, 4.258], [11.134, 6.779, 3.867], [11.325, 0.936, 0.477], [5.027, 3.073, 4.899], [3.126, 6.664, 4.351]], "Zr": [[2.37, 2.626, 1.181], [7.736, 5.402, 4.127], [5.278, 1.201, 1.911]]}}, "run_times": ["melt and quench on the learned potential PET-MAD-S 1.6 (with VASP's single points, to correct its pressure), 6 runs (97 to 104 atoms): 6,343 to 9,813 s each on 4 vCPUs (AMD EPYC).", "r²SCAN+rVV10 relaxation in VASP, 6 runs (97 to 104 atoms): 430 to 2,096 s each on 16 vCPUs (AMD EPYC, Intel Xeon).", "r²SCAN response to a field in VASP, 4 runs (97 to 104 atoms): 2,278 to 3,383 s each on 16 vCPUs (AMD EPYC).", "r²SCAN+rVV10 force constants in VASP, 4 runs (97 to 104 atoms): 646 to 1,517 s each on 16 vCPUs (AMD EPYC, Intel Xeon).", "r²SCAN+rVV10 elastic constants in VASP, 6 runs (97 to 104 atoms): 936 to 1,872 s each on 16 vCPUs (AMD EPYC, Intel Xeon).", "HSE06 levels in VASP, 4 runs (97 to 104 atoms): 364 to 566 s each on 16 vCPUs (AMD EPYC, Intel Xeon).", "r²SCAN optical spectrum in VASP, 4 runs (97 to 104 atoms): 714 to 1,398 s each on 16 vCPUs (AMD EPYC, Intel Xeon)."]}